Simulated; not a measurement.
{"property": "XPS core-level shifts at a defect", "host": "α-quartz SiO₂", "formula": "SiO2", "space_group": "P3_221", "defect": "S on a site of O next to S on a site of O", "symbol": "S_O–S_O(0)", "charge": 0, "series": ["Core-level shifts of S in α-quartz SiO₂", "Core-level shifts of the host's atoms around a guest on a site of O next to S on a site of O in α-quartz SiO₂"], "method": "Every value is calculated by DFT, and not measured, in the plane-wave PAW program VASP 6.6.1. The cell has 144 sites, on a lattice from r²SCAN in our DFT code, with one mean-value k-point, a cutoff of 410 eV and the PAW files O, S_GW and Si_GW. The start is the lowest state of this charge in an earlier search of many sites, shapes and spins, in r²SCAN and HSE06. Its relaxation is in the meta-GGA r²SCAN, as a closed shell. That state's bonds, charges and core levels are used to choose at most three atoms, within 5.5 Å of the defect. On that structure, r²SCAN, the screened hybrid HSE06 and the GGA PBEsol give each one's binding energy as the difference of two total energies (ΔSCF), without and with a whole core hole. Its electron leaves the cell, the valence electrons relax, and the atoms and the other core electrons are held. The hole has no spin, and there is no spin–orbit coupling. Such an energy holds a constant of the PAW file, so only its shift is given, from a reference in the same supercell. Our own code aligns each cell with the perfect one by its far atoms' core levels, and takes out the potential of a charged defect's images, as Kumagai and Oba's point charges (Phys. Rev. B 89, 195205) in the crystal's calculated static permittivity. Bader charges are from critic2, with the smooth valence density summed in the whole density's basins, so they can differ from all-electron ones. The warm-ups start from neutral atoms' density, which in a charged cell draws a harmless warning from VASP's mixer (BRMIX).", "definitions": "A positive shift is to a higher binding energy. It's that between two peaks of one sample, with one Fermi level, in the limit of few defects. A defect that moves the Fermi level also moves all the peaks together, which isn't counted. A charged defect's own potential is counted, with no screening by free carriers or by a nearby defect of the other sign. The initial-state part is from the Kohn–Sham core level in the ground state, and the screening part is the rest, which is negative where the electrons screen the hole better than at the reference. The final state is the one that an SCF with a closed shell reached, and there are no satellites, widths or intensities. Few atoms lie beside a dilute defect, so a shift doesn't show that its peak could be seen. A small v is a vacancy.", "lab_check": "This method missed its lab check, whose mark was a mean miss of 25%. On 36 shifts of a host's atom with one or two known bonds changed, r²SCAN's mean miss was 0.63 eV, or 56% of the measured shifts' mean size (59% in HSE06 and 52% in PBEsol). Of the 34 that were measured at 0.3 eV or more, it gave 33 the right sign and 1 almost no shift, but it gave the smaller shift of Si–H in silicon the wrong sign. All are lines of O, C, Si, Ge or As, so no metal's line was checked, and none was measured at a lone defect in a bulk crystal. They are of the same bond at a surface, at an interface or in a film, where its strain, screening and charge differ. Our shift was too large in 13 of the 14 where our defect was charged (mostly O–H), and too small in 15 of the 22 where it was neutral. On 6 shifts between two forms of a guest, mostly in heavily doped or implanted samples, r²SCAN's mean miss was 2.55 eV (89%), with every sign right. Most of that miss is from two shifts in SiO₂ between forms of opposite charge, which it made about 2.5 times too large.", "known_error": "In our tests in r²SCAN, a cell about twice as large moved 35 shifts at 16 charged defects by a mean 0.02 eV (1.5% of their mean size) and at most 0.08, and 12 shifts at 6 neutral ones by a mean 0.04 eV (6%) and at most 0.15, at a deep defect in silicon. A cutoff of 600 eV with harder PAW files for the light elements moved 20 shifts by a mean 0.01 eV (0.7%). Like atoms' core levels in the perfect cells differ by up to 0.04 eV, and mostly by under 0.01, so a shift of under 0.1 eV means little. Searching 61 defects again, with three times the random moves, found a lower state at 7 of their 183 stable charges (4%).", "notes": ["In our tests on a few gas molecules, the frozen core of this PAW file for S made S 2p shifts about 6% larger than all-electron ΔSCF's in PySCF.", "In our tests on a few gas molecules, the frozen core of this PAW file for Si made Si 2p shifts about 10% larger than all-electron ΔSCF's in PySCF with bonds to F or Cl, and about 20% with bonds to O."], "lines": [{"line": "S 2p", "atom": "S1", "which": "the defect's own S", "neighbours_in_r²SCAN": "2 Si at 2.07 to 2.09 Å", "Bader_charge_in_r²SCAN_e": -1.38, "against": "the line of S_O(0) in the same crystal", "shift_eV": {"r²SCAN": -0.11, "HSE06": -0.1, "PBEsol": -0.1}, "agreement_between_methods": "The three methods don't settle the sign, as at least one is within 0.1 eV of zero. They span 0.01 eV, or 10% of their mean size.", "parts_in_r²SCAN_eV": {"initial_state": -0.04, "screening": -0.07}, "alignment_and_images_included_in_r²SCAN_eV": 0.07, "reference_sites_in_r²SCAN": [{"neighbours": "2 Si at 2.07 to 2.08 Å", "Bader_charge_e": -1.39}]}, {"line": "S 2p", "atom": "S2", "which": "the defect's own S", "neighbours_in_r²SCAN": "2 Si at 2.08 to 2.09 Å", "Bader_charge_in_r²SCAN_e": -1.39, "against": "the line of S_O(0) in the same crystal", "shift_eV": {"r²SCAN": 0.01, "HSE06": 0.01, "PBEsol": 0.0}, "agreement_between_methods": "The three methods agree that it's within 0.1 eV of zero. They span 0.01 eV.", "parts_in_r²SCAN_eV": {"initial_state": 0.05, "screening": -0.04}, "alignment_and_images_included_in_r²SCAN_eV": 0.07, "reference_sites_in_r²SCAN": [{"neighbours": "2 Si at 2.07 to 2.08 Å", "Bader_charge_e": -1.39}]}, {"line": "Si 2p", "atom": "Si5", "which": "the Si whose bonds the defect changes most, or one of several such, which is on or near a site of its own, 2.1 Å from the nearest part of the defect", "neighbours_in_r²SCAN": "3 O at 1.61 to 1.62 Å and 1 S at 2.09 Å", "Bader_charge_in_r²SCAN_e": 3.12, "against": "the line of Si in the perfect crystal", "shift_eV": {"r²SCAN": -0.35, "HSE06": -0.33, "PBEsol": -0.34}, "agreement_between_methods": "The three methods agree on the sign. They span 0.02 eV, or 6% of their mean size.", "parts_in_r²SCAN_eV": {"initial_state": 0.08, "screening": -0.43}, "alignment_and_images_included_in_r²SCAN_eV": 0.14, "reference_sites_in_r²SCAN": [{"neighbours": "4 O at 1.61 to 1.62 Å", "Bader_charge_e": 3.23}]}], "structure_in_r²SCAN": {"shape": "One S lies 0.59 Å from a 2-fold site of O, with 2 Si at 2.07 to 2.09 Å. One S lies 0.58 Å from a 2-fold site of O, with 2 Si at 2.08 to 2.09 Å. Those two atoms are 3.46 Å apart.", "largest_force_eV_per_Å": 0.03, "triplet_above_the_closed_shell_at_this_structure_and_k_point_eV": 5.96, "nearest_and_most_shifted_atoms": {"columns": "atom, x, y and z (Å from the defect's middle), Bader charge (e), and initial-state shift (eV; O 1s, S 2p and Si 2p) from its own site in the perfect crystal, or for one of the defect's own atoms from its reference", "rows": ["S1 1.582 0.501 -0.491 -1.38 -0.04", "S2 -1.582 -0.501 0.491 -1.39 +0.05", "Si3 1.799 -1.471 0.100 +3.11 +0.00", "Si4 -3.422 -1.301 -0.045 +3.12 +0.01", "Si5 -0.595 -1.624 1.947 +3.12 +0.08", "Si6 0.101 0.878 -1.921 +3.11 +0.06", "O7 3.316 -1.406 0.637 -1.62 -0.08", "O8 -4.140 0.000 -0.659 -1.62 -0.05", "O9 0.951 1.449 -3.174 -1.61 -0.11", "O10 -0.460 -0.602 3.190 -1.62 -0.02", "O11 -0.815 2.043 -1.256 -1.62 +0.07", "O12 0.860 -1.975 1.324 -1.61 +0.15", "O13 1.659 -2.495 -1.137 -1.61 +0.04", "O14 -3.298 -2.445 -1.175 -1.61 +0.05", "O15 -0.777 -0.345 -2.483 -1.62 +0.07", "O16 -4.271 -1.871 1.203 -1.61 +0.05", "O17 -1.322 -2.969 2.439 -1.61 +0.17", "O18 -1.748 2.585 1.199 -1.61 -0.08", "O19 1.707 3.910 2.953 -1.62 -0.08"]}, "references": {"S_O(0)": "One S lies 0.62 Å from a 2-fold site of O, with 2 Si at 2.07 to 2.08 Å."}, "primitive_cell_Å": ["4.9192 0.0000 0.0000", "-2.4596 4.2602 0.0000", "0.0000 0.0000 5.4160"], "supercell_matrix": [[-2, 1, 0], [-2, -3, 0], [2, 1, 2]], "nearest_image_Å": 13}, "run_times": ["r²SCAN relaxation in VASP, with core levels and a triplet's single point, 2 runs (144 atoms): 1,191 to 1,384 s each on 16 vCPUs (AMD EPYC, Intel Xeon).", "r²SCAN relaxation of the perfect cell in VASP, with core levels and Bader charges (144 atoms): 271 s on 16 vCPUs (Intel Xeon).", "r²SCAN single point in VASP, and its Bader charges in critic2, 3 runs (144 atoms): 178 to 191 s each on 16 vCPUs (AMD EPYC).", "r²SCAN single points without a core hole and with each, in VASP, from a semilocal warm-up, 4 runs (144 atoms): 248 to 552 s each on 16 vCPUs (AMD EPYC, Intel Xeon).", "HSE06 single point without a core hole, in VASP, from a semilocal warm-up, 3 runs (144 atoms): 608 to 869 s each on 16 vCPUs (AMD EPYC).", "HSE06 single point with a core hole, in VASP, from a semilocal warm-up, 6 runs (144 atoms): 463 to 1,044 s each on 16 vCPUs (AMD EPYC, Intel Xeon).", "PBEsol single points without a core hole and with each, in VASP, from a semilocal warm-up, 4 runs (144 atoms): 152 to 338 s each on 16 vCPUs (AMD EPYC).", "PBEsol single point without a core hole, in VASP, from a semilocal warm-up (144 atoms): 74 s on 16 vCPUs (Intel Xeon)."]}